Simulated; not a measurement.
{"formula": "Ca2Au6Ge", "space_group": "Fm-3m", "property": "band gap", "method": {"name": "HSE06, without phonons or spin–orbit coupling", "program": "dft", "known_error": "In our tests HSE06 closed several narrow gaps, of up to 0.3 eV, and an optical one of 0.75 eV. A zero can also be false where the real crystal has a lower symmetry."}, "caution": "The crystal's structure or ground state is in some doubt; see the notes after the results.", "structure": {"cell": {"a": 9.122}, "sites": [["Ca", "8c", 0.25, 0.25, 0.25], ["Au", "24e", 0.2766, 0, 0], ["Ge", "4a", 0, 0, 0]], "relaxed_in": "r²SCAN", "starting_structure": "a calculated one from the Alexandria database"}, "values": {"band_gap_eV": 0.0, "band_gap_with_spin_orbit_eV": null}, "ground_state": {"method": "r²SCAN", "program": "dft", "energy_above_hull_meV_per_atom": 89, "band_gap_eV": 0.0, "band_gap_with_spin_orbit_eV": 0.0, "magnetic_order": "none"}, "notes_on_the_results": {"notes": ["HSE06 with spin–orbit coupling wasn't run, since so plain a metal would have no gap with it either.", "The remaining notes are on the crystal's structure and ground state.", "Another structure of this formula, one from Alexandria in space group P-3m1, lies 57 meV per atom below the crystal."]}, "run_times": {"this_property": ["HSE06 single point with band energies (9 atoms, 5×5×5 k-mesh, bands at 4 k-points): 32 s on 16 vCPUs (Intel Xeon)."]}}